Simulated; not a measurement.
{"formula": "Ni6Ga8Si", "space_group": "R-3", "property": "optical response and colour of a metal", "method": {"name": "r²SCAN", "program": "dft", "known_error": "In our tests on 21 metals, its reflectance near 633 nm missed the measured one by 4 percentage points in the median, but by 19 to 28 in copper, TiN and AuAl₂, and in an earlier test by 38 in VN."}, "notes": ["The spectrum is that of independent particles, without local fields or spin–orbit coupling. The free electrons' damping isn't calculated, but taken as 0.1 eV. The transitions between bands are smeared by 0.1 eV, and their lifetimes, which would smooth peaks and dips, are left out.", "A reflectance is a flat surface's at normal incidence, and the colour is that of its mirror reflection in daylight. They and ε are means over polarisations. The film is free-standing and has that mean ε, and the sunlight is AM1.5G. The sphere is far smaller than the wavelength, and a value for a range is a mean over photon energy.", "The lowest plasmon is taken as the first energy at which ε₁ rises through zero with an ε₂ under 2, or under 5 if that zero is sharp. The strongest peak of energy loss can lie far higher. Over 8 eV ε₁ often grazes zero, so the plasmon can be many eV wide, and another zero could have counted. Its energy hasn't been tested against measurement."], "values": {"unscreened_plasma_energy_of_free_electrons_eV": 5.22, "least_unscreened_plasma_energy_over_polarisations_eV": 4.23, "polarisation_of_plasmon_and_onset": "across c", "lowest_plasmon_eV": 15.85, "interband_onset_eV": null, "reflectance_percent": {"450 nm": 48, "550 nm": 50, "633 nm": 49, "650 nm": 48}, "permittivity_at_633_nm": {"ε1": 4.5, "ε2": 18}, "interband_ε2": {"0.5 eV": 28, "0.75 eV": 9.2, "1 eV": 12, "1.25 eV": 19, "1.5 eV": 20, "2 eV": 18, "3 eV": 14, "5 eV": 12}, "colour_CIELAB": {"L*": 76, "a*": -1, "b*": 2, "C*": 2}, "sunlight_absorbed_by_an_opaque_piece_percent": 45, "daylight_through_a_10_nm_film_percent": 25, "width_of_hyperbolic_range_eV": 0.0, "absorption_of_a_small_sphere_in_water_um2_per_um3": {"400 to 700 nm": 15, "700 to 1350 nm": 6.8}, "mean_interband_ε2_from_800_to_2500_nm": 16}, "structure": {"cell": {"a": 6.904, "c": 14.599}, "sites": [["Ni", "18f", -0.0007, 0.3235, 0.9531], ["Ga", "6c", 0, 0, 0.3334], ["Ga", "18f", 0.0009, 0.6646, 0.8797], ["Si", "3a", 0, 0, 0]], "relaxed_in": "r²SCAN", "starting_structure": "a guess, made by putting other elements into another crystal's structure, and relaxing or resizing it with learned potentials"}, "ground_state": {"method": "r²SCAN", "program": "dft", "energy_above_hull_meV_per_atom": 0, "magnetic_order": "none"}, "notes_on_the_results": {"notes": ["The free electrons' plasma energy is 5.22 eV (5.7 across c and 4.2 along c). The plasmon is given for light polarised across c, where the crystal conducts best. That polarisation's ε₁ first rises through zero at 1.70 eV, but with an ε₂ of 17 that is too damped to count as a plasmon. The lowest zero that is sharp, or has little loss, is the plasmon at 15.85 eV.", "Up to 8 eV, the mean ε₂ of the transitions between bands has local peaks of 20 at 1.4 eV and 15 at 4.3 eV. For light polarised across c, the ε₂ of the transitions between bands is already over 1 at 0.3 eV, the lowest energy that is looked at, so no onset is given. A clear window, in which it stays under 1 just above the plasmon, is looked for only where the plasmon lies under 5 eV.", "At 633 nm, depending on the polarisation, it reflects 47% across c and 51% along c, a contrast of 4 points.", "The absorption of a small sphere of it in water has no strong, clear peak between 0.5 and 5 eV, but rises to 44 μm² per μm³ by 5 eV. The sphere's plasmon needs ε₁ near −3.5 and a small ε₂.", "From 0.87 eV to 1.70 eV, ε₁ is negative for one polarisation and positive for another, and that is the widest of several such stretches. But to count as hyperbolic it has to be larger in size than ε₂ in both, and no such range is 0.05 eV wide. Within that stretch it comes nearest at 1.05 eV, where ε is −7.1 + 15i across c and 8.0 + 17i along c."]}, "run_times": {"this_property": ["r²SCAN single point with independent-particle optics (15 atoms, 7×7×7 k-mesh, 202 bands, k·p interpolation between the k-points): 76 s on 16 vCPUs (AMD EPYC)."]}}